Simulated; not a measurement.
{"formula": "K2Mn(SeO4)2·2H2O", "space_group": "P-1", "property": "electronic permittivity and Born charges", "method": {"name": "HSE06 perturbation theory, with the ions held, on the structure from r²SCAN+U (U = 1.7 eV on Mn), in its magnetic order", "program": "dft", "known_error": "In our tests of HSE06 on 15 magnetic insulators, beside four in which it gave no value or didn't finish, the electronic permittivity was typically 6% from the measured one, and no crystal's mean error was much over 10%, except in two compounds of Eu, whose values were 20 and 51% too high, but no tested crystal was molecular or hydrogen-bonded."}, "notes": ["The indices and the reflectance, at normal incidence, hold well below the gap and above the vibrations, and the polarisability is by Clausius and Mossotti's relation. A single permittivity is a mean over directions, and the single index and the reflectance follow from the mean electronic permittivity. The principal indices are listed lowest first, and the birefringence is their spread.", "Tensors have x along a and y in the plane of a and b, and a Born tensor is that of the atom at its site's listed position, with a row for each direction of the field. An element's sites are numbered in the structure's order.", "The structure's stability wasn't tested in HSE06.", "The remaining notes are on the crystal's structure and ground state.", "In our tests on oxides of divalent Mn or Ni, the gap in r²SCAN with a U was mostly too narrow, by up to 1.8 eV.", "r²SCAN+U can choose the wrong magnetic order, or give one to a crystal that really has none."], "structure": {"cell": {"a": 5.669, "b": 6.516, "c": 7.494, "alpha": 109.82, "beta": 97.27, "gamma": 105.22}, "sites": [["K", "2i", 0.2762, 0.6802, 0.2688], ["Mn", "1a", 0, 0, 0], ["H", "2i", 0.1324, -0.0163, 0.6801], ["H", "2i", 0.1478, 0.1546, 0.3976], ["Se", "2i", 0.3653, 0.6915, 0.7723], ["O", "2i", 0.0331, 1.0085, 0.2988], ["O", "2i", 0.1577, 0.7186, 0.9094], ["O", "2i", 0.269, 0.4273, 0.6091], ["O", "2i", 0.3967, 0.881, 0.6697], ["O", "2i", 0.3627, 0.2635, 0.0847]], "relaxed_in": "r²SCAN+U (U = 1.7 eV on Mn)", "starting_structure": "a measured one from the Crystallography Open Database"}, "values": {"electronic_permittivity": 2.48, "refractive_index": 1.57, "principal_refractive_indices": [1.521, 1.593, 1.608], "birefringence": 0.087, "reflectance_below_the_gap": 0.05, "electronic_polarisability_Å3_per_formula_unit": 19.2, "electronic_permittivity_tensor": [[2.58, -0.02, 0.01], [-0.02, 2.4, 0.11], [0.01, 0.11, 2.46]], "born_charges_e": [{"site": "K", "mean": 1.22, "tensor": [[1.16, -0.02, -0.03], [-0.02, 1.32, -0.08], [-0.01, -0.1, 1.19]]}, {"site": "Mn", "mean": 2.42, "tensor": [[3.01, 0.04, -0.08], [0.03, 1.88, 0.28], [0, 0.56, 2.38]]}, {"site": "H1", "mean": 0.6, "tensor": [[0.98, -0.15, 0.04], [-0.28, 0.47, -0.04], [0.07, -0.05, 0.35]]}, {"site": "H2", "mean": 0.6, "tensor": [[0.41, 0.07, 0.05], [0.09, 0.6, 0.3], [0.09, 0.36, 0.79]]}, {"site": "Se", "mean": 3.15, "tensor": [[3.39, -0.14, 0.04], [-0.03, 2.86, 0.32], [-0.06, 0.09, 3.18]]}, {"site": "O1", "mean": -1.12, "tensor": [[-1.19, 0.01, -0.02], [0.09, -0.94, 0.01], [-0.13, -0.02, -1.24]]}, {"site": "O2", "mean": -1.48, "tensor": [[-1.96, 0.09, 0.56], [0.06, -1.11, -0.09], [0.51, -0.06, -1.36]]}, {"site": "O3", "mean": -1.38, "tensor": [[-1.06, 0.05, 0.01], [0.06, -1.47, -0.64], [0.04, -0.61, -1.6]]}, {"site": "O4", "mean": -1.36, "tensor": [[-1.26, 0.2, -0.03], [0.13, -1.61, 0.26], [-0.01, 0.28, -1.2]]}, {"site": "O5", "mean": -1.45, "tensor": [[-1.98, -0.13, -0.58], [-0.11, -1.07, -0.19], [-0.52, -0.17, -1.3]]}]}, "ground_state": {"method": "r²SCAN+U", "program": "dft", "energy_above_hull_meV_per_atom": 0, "magnetic_order": "antiferromagnetic"}, "run_times": {"this_property": ["HSE06 single point (38 atoms, 6 k-points, spin-polarised): 35 s on 16 vCPUs (AMD EPYC).", "HSE06 DFPT permittivity and Born charges with their ground state (38 atoms, 6 k-points, further k-points of its own for the field's response, spin-polarised): 5.0 min on 32 vCPUs (AMD EPYC).", "Together these used 2.8 vCPU-hours."]}}